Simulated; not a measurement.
{"formula": "Mn4CrTe8", "space_group": "C2/m", "property": "Bader charges", "method": {"name": "r²SCAN+rVV10, with Bader's analysis of the density", "program": "our DFT code", "known_error": "In our tests on over 100 crystals, our DFT code's and VASP's mean charges of an element differed by 0.01 e in the median, and by about 0.3 e at most, in perchlorates, where our DFT code's match a calculation with all the electrons."}, "notes": ["Sites are numbered by element in the order of the structure's list, and are given only where an element's atoms differ by 0.05 e or more.", "A Bader charge is not an oxidation state: in a salt it's usually smaller, and in an alloy it also counts how the atoms share the space.", "Our own script averages the atoms' charges, and gives any maximum of the density on a bond between two like atoms of a non-metal or metalloid to those atoms.", "Electrons between the atoms, as in an electride, count as an atom's unless the density has a maximum there.", "The values leave out spin–orbit coupling.", "The remaining notes are on the crystal's structure and ground state.", "r²SCAN+rVV10 can give a metal moments that are too large, or that the real one lacks, and can choose the wrong order."], "structure": {"cell": {"a": 12.102, "b": 7.995, "c": 9.091, "beta": 130.74}, "sites": [["Mn", "4g", 0, 0.2668, 0], ["Mn", "4i", 0.2661, 0, 0.5118], ["Cr", "2c", 0, 0, 0.5], ["Te", "4i", 0.0308, 0, 0.8282], ["Te", "4i", 0.4472, 0, 0.168], ["Te", "8j", 0.2065, 0.2489, 0.6711]], "relaxed_in": "r²SCAN+rVV10", "starting_structure": "a calculated one, made by putting other elements into a structure from the Materials Project or the Crystallography Open Database and relaxing it with the learned potential PET-OMat"}, "values": {"mean_charges_e": {"Mn": 0.92, "Cr": 0.94, "Te": -0.58}, "charges_of_unlike_sites_e": {"Te1": -0.62, "Te2": -0.51, "Te3": -0.58}, "mean_basin_volumes_Å3": {"Mn": 12.8, "Cr": 12.2, "Te": 33.7}}, "ground_state": {"method": "r²SCAN+rVV10", "program": "our DFT code", "energy_above_hull_meV_per_atom": 10, "magnetic_order": "ferromagnetic"}, "run_times": {"this_property": ["Our DFT code, r²SCAN+rVV10 single point with Bader charges (13 atoms, 256 k-points, spin-polarised): 83 s on 16 vCPUs (AMD EPYC)."]}}